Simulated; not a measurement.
{"formula": "BaIrIn", "space_group": "P2_1/c", "property": "relaxed structure and formation energy", "method": {"name": "r²SCAN", "program": "our DFT code", "known_error": "On alloys and other crystals with few anions or none in our tests, it missed measured formation enthalpies by 0.05 eV per atom and volumes by 1.5% on average. Its competing phases and elements may have used any of our builds. Put on one zero, their energies agreed within 0.13 meV per atom in nine of ten, but about one magnetic run in fifty ended in another state."}, "notes": ["The values with spin–orbit coupling rest on a further run, with no atom moved. All the others leave it out. In our tests on six compounds, our DFT code and VASP differed by 0.01 eV per atom on average in the coupling's effect on the formation energy.", "The hull is built from a list of measured and predicted phases of these elements, in the same method. Most of those were relaxed by a learned potential and then loosely by DFT, which in a few left the potential's cell as it was.", "In our tests the cohesive energies of 22 transition metals missed by 0.4 eV per atom on average, and a compound carries its elements' errors in proportion.", "The states at the Fermi level are averaged over about 0.1 eV.", "The formation energy is relative to bcc Ba, fcc Ir and tetragonal In."], "values": {"formation_energy_eV_per_atom": -0.412, "energy_above_hull_meV_per_atom": 96, "cohesive_energy_eV_per_atom": 4.27, "band_gap_eV": 0.0, "states_at_fermi_level_per_eV_per_atom": 0.44, "unenhanced_sommerfeld_coefficient_mJ_per_K2_per_mol_of_atoms": 1.04, "density_g_per_cm3": 8.23, "volume_Å3_per_atom": 29.9, "magnetic_order": "none", "formation_energy_with_spin_orbit_eV_per_atom": -0.402, "band_gap_with_spin_orbit_eV": 0.0, "states_at_fermi_level_with_spin_orbit_per_eV_per_atom": 0.47, "dimensions_of_bonding": 3, "is_polar": false, "nearest_neighbours_Å": {"Ir–In": 2.59, "Ba–Ir": 3.09}, "neighbours": {"Ba": "5 Ir (2 at 3.09 to 3.20 and 3 at 3.60 to 3.94 Å, the nearest two 148° apart) and 7 In at 3.64 to 3.95 Å", "Ir": "3 In (1 at 2.59, 1 at 2.70 and 1 at 2.71 Å), 1 Ir at 2.59 Å and 5 Ba (2 at 3.09 to 3.20 and 3 at 3.60 to 3.94 Å)", "In": "3 Ir (1 at 2.59, 1 at 2.70 and 1 at 2.71 Å) and 7 Ba at 3.64 to 3.95 Å"}, "lowest_mixture_of_other_formulas": [{"formula": "BaIn2", "space_group": "Imma", "share_of_atoms": 0.5, "formation_energy_eV_per_atom": -0.655, "structure_is_from": "the Materials Project"}, {"formula": "BaIr2", "space_group": "P4_332", "share_of_atoms": 0.5, "formation_energy_eV_per_atom": -0.362, "structure_is_by_analogy": true}], "energy_above_that_mixture_meV_per_atom": 96}, "structure": {"cell": {"a": 7.161, "b": 6.791, "c": 9.26, "beta": 127.18}, "sites": [["Ba", "4e", 0.1886, 0.1333, 0.4053], ["Ir", "4e", 0.3718, 0.6059, 0.3544], ["In", "4e", 0.3168, 0.6499, 0.6164]], "relaxed_in": "r²SCAN", "before_relaxation": {"source": "a calculated one from the Alexandria database", "space_group": "P2_1/c", "cell": {"a": 7.237, "b": 6.87, "c": 9.183, "beta": 126.64}, "sites": [["Ba", "4e", 0.1918, 0.1347, 0.4093], ["Ir", "4e", 0.3671, 0.5971, 0.3482], ["In", "4e", 0.3082, 0.6497, 0.6112]]}}, "notes_on_the_results": {"notes": ["DFT reaches this structure both by itself and after a learned potential has taken the relaxation's first steps. No distortion of lower symmetry was looked for, except any that an order of spins or orbitals brings, so the crystal may be unstable against one.", "Another structure of this formula, one from Alexandria in space group C2/m, lies 14 meV per atom below the crystal. That structure has a formation energy of −0.426 eV per atom and 29.1 Å³ per atom, and is listed with 6 atoms in its primitive cell. On its own mesh of k-points, that structure's gap is zero in r²SCAN.", "No lower state came from starting with parallel or opposed spins."]}, "run_times": {"relaxation_and_ground_state": ["The learned potential PET-MAD, first guess at the structure, which DFT may not use (12 atoms): 10 s on 4 vCPUs (AMD EPYC).", "Our DFT code, r²SCAN single point, 4 runs (12 atoms): from 29 s (96 k-points, light settings) to 42 s (24 k-points, spin-polarised) on 4 vCPUs (Intel Xeon), summing to 2.4 min.", "Our DFT code, r²SCAN single point, 9 runs: from 14 s (12 atoms, 90 k-points, spin-polarised, light settings) to 37 s (24 atoms, 48 k-points, spin-polarised, light settings) on 16 vCPUs (Intel Xeon), summing to 3.5 min.", "Our DFT code, r²SCAN relaxation, 2 runs (12 atoms): 9 s (40 k-points, 5 steps) and 37 s (120 k-points, 8 steps) on 16 vCPUs (Intel Xeon).", "Our DFT code, r²SCAN single point with band energies (12 atoms, 126 k-points, bands at 207 k-points): 34 s on 16 vCPUs (Intel Xeon).", "Our DFT code, r²SCAN single point with density of states (12 atoms, 75 k-points, 600-point k-mesh for the density of states): 35 s on 16 vCPUs (Intel Xeon).", "Our DFT code, r²SCAN+SOC single point with density of states (12 atoms, 75 k-points, 600-point k-mesh for the density of states): 2.0 min on 16 vCPUs (Intel Xeon).", "Together these used 2.2 vCPU-hours."]}}